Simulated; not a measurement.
{"material": "Fd-3m ZrMo₂(100) on Pm-3m LaPb₃(100)", "family": "joints between two conductors", "design": {"substrate": "LaPb3", "film": "ZrMo2", "fit": 1}, "method": "One abrupt interface between two stoichiometric slabs in vacuum, at 0 K, with the film strained to the substrate. Indices are on the axes of each space group's standard setting. Each crystal was relaxed beforehand in r²SCAN+rVV10 in VASP. The learned potential PET-MAD ranked its faces and endings, and with D3 chose the arrangement, and but for magnetic metals and some other magnets set the film's thinning and inner displacements and each slab's far face, which DFT holds as they are. r²SCAN+rVV10 in our DFT code (PAW, 480 eV, dipole correction) relaxed up to 6 Å on each side of the interface, and the same atoms of each slab alone, for up to three pairs of endings. The values are those of the pair with the highest work of separation less the cost of its two cuts, which is the potential's less what the bare slabs gain in DFT.", "check_against_measurements": {"summary": "The works were compared with published values for 30 pairs. The 6 pairs of solid elements, whose values rest on estimated surface energies, were 0.27 J/m² off (root mean square), but the 24 of a metal on a carbide, nitride or boride, mostly measured as liquid drops and then raised by 28% (the median by which the solid metals' calculated surface energies exceed their liquids' measured surface tensions), were 1.3 J/m² too high on average, and their differences hardly beat predicting none (1.15 against 1.26 J/m²). The work functions of 41 faces, nearly all of elements, were 0.31 eV off, and 0.11 eV too low on average. Works between other compounds, and the distance, are unchecked. About a fifth of the library was added after this comparison: most of its magnets, ordered alloys and semimetals, every crystal of over 24 atoms, and those with Pr, Nd or a noble gas.", "properties": {"work of separation": {"bar": "missed, with an error in a change of 1.18 J/m², against a bar of 0.45 and 1.44 for predicting no change", "least_change_taken_as_resolved": "1.45 J/m²"}, "contact potential": {"bar": "missed, with an error in a change of 0.41 eV, against a bar of 0.30 and 0.82 for predicting no change", "least_change_taken_as_resolved": "0.45 eV"}}}, "warnings": ["Nothing tests how far the two crystals would react in time, or whether this interface could be grown. Other faces, endings or oxygen contents can give very different values."], "caution": "Some of these results are doubtful; see the notes after them.", "substrate": {"formula": "LaPb3", "space_group": "Pm-3m", "lattice_lengths_A": [4.921, 4.921, 4.921], "face": "(100)", "cells_in_the_ending": 1, "outer_planes_before_relaxing": "Pb₂, LaPb at 2.5 Å", "on_the_relaxed_bare_face": "each element's outermost atom lies at a depth of 0.0 Å for Pb and 2.8 Å for La", "bare_work_function_eV": 4.13}, "film": {"formula": "ZrMo2", "space_group": "Fd-3m", "lattice_lengths_A": [7.587, 7.587, 7.587], "face": "(100)", "cells_in_the_ending": 1, "outer_planes_before_relaxing": "Zr, Mo₂ at 0.9 Å, Zr at 1.9 Å, Mo₂ at 2.8 Å", "on_the_relaxed_bare_face": "each element's outermost atom lies at a depth of 0.0 Å for Zr and 0.8 Å for Mo", "note": "The lattice lengths are the unstrained crystal's, and the bare levels the strained film's.", "bare_work_function_eV": 3.46}, "fit": "4 cells of ZrMo₂(100) on 5 of LaPb₃(100), with [01-1] along [012], in 121.1 Å² and 144 atoms; the film is strained by +2.5% and +2.5% in the plane and −2.3% along its normal", "values": {"work_of_separation_J_per_m2": 2.76, "shortest_distance_across_A": 2.84, "contact_potential_eV": -0.67}, "standard_errors": {}, "definitions": {"work_of_separation_J_per_m2": "The energy to part the interface into two relaxed slabs, with the film still strained.", "shortest_distance_across_A": "The shortest distance between an atom of the substrate and one of the film.", "contact_potential_eV": "The film's work function less the substrate's, on the bare faces that join."}, "search": ["the learned potential PET-MAD, with D3's dispersion, relaxed 32 placings of 4 pairs of endings, and has a work of separation of 2.64 J/m² for this one", "LaPb₃ ends, before relaxing and in one cell of its face, in Pb₂, LaPb at 2.5 Å", "ZrMo₂ ends, before relaxing and in one cell of its face, in Zr, Mo₂ at 0.9 Å, Zr at 1.9 Å, Mo₂ at 2.8 Å"], "other_endings": ["in the same DFT with ZrMo₂ ending in Mo₂, Zr at 0.9 Å, Mo₂ at 1.9 Å, Zr at 2.8 Å, which ranks 0.16 J/m² behind: contact potential −0.20 eV and work of separation 2.61 J/m², with a bare work function of 3.93 eV for ZrMo₂ and Mo–Pb nearest across (its joined cell's furthest atom, of Pb, moved 1.72 Å; less sure, for a rearranged joined cell and the start of a reaction or of mixing)", "in the same DFT with LaPb₃ ending in LaPb, Pb₂ at 2.5 Å and ZrMo₂ ending in Mo₂, Zr at 0.9 Å, Mo₂ at 1.9 Å, Zr at 2.8 Å, which ranks 0.25 J/m² behind: contact potential +0.58 eV and work of separation 2.52 J/m², with a bare work function of 3.35 eV for LaPb₃, a bare work function of 3.93 eV for ZrMo₂ and Mo–Pb nearest across (its joined cell's furthest atom, of Pb, moved 1.88 Å; less sure, for a rearranged joined cell and the start of a reaction or of mixing)"], "bonding": "shortest distance across 2.84 Å (Mo–Pb, the film's atom first); contacts within 1.17 times their covalent radii and 0.7 Å of both atoms' shortest: Mo–Pb 16.5 per nm² at 2.84–3.48 Å, Zr–Pb 19.0 per nm² at 3.02–3.63 Å", "structure": {"cell_A": [[4.921, 9.842, 0.0], [-9.842, 4.921, 0.0], [0.0, 0.0, 40.32]], "symbols": "La Pb Pb Pb La Pb Pb Pb La Pb Pb Pb La Pb Pb Pb La Pb Pb Pb La Pb Pb Pb La Pb Pb Pb La Pb Pb Pb La Pb Pb Pb La Pb Pb Pb La Pb Pb Pb La Pb Pb Pb La Pb Pb Pb La Pb Pb Pb La Pb Pb Pb Mo Mo Zr Mo Mo Zr Mo Mo Zr Mo Mo Zr Mo Mo Zr Mo Mo Zr Mo Mo Zr Mo Mo Zr Mo Mo Zr Mo Mo Zr Mo Mo Zr Mo Mo Zr Mo Mo Zr Mo Mo Zr Mo Mo Zr Mo Mo Zr Mo Mo Zr Mo Mo Zr Mo Mo Zr Mo Mo Zr Mo Mo Zr Mo Mo Zr Mo Mo Zr Mo Mo Zr Mo Mo Zr Mo Mo Zr Mo Mo Zr Mo Mo Zr", "substrate_atoms": 60, "positions_from_the_learned_potential_A": [[-4.93, 4.92, 7.55], [-2.47, 7.38, 7.32], [-4.92, 7.38, 9.81], [-2.46, 4.93, 9.81], [-4.92, 4.92, 12.25], [-2.46, 7.38, 12.25], [-4.92, 7.38, 14.71], [-2.46, 4.92, 14.71], [-4.96, 5.0, 17.17], [-2.51, 7.38, 16.91], [-5.06, 6.69, 20.15], [-2.05, 5.12, 19.77], [-4.93, 9.84, 7.55], [-2.47, 12.3, 7.32], [-4.92, 12.31, 9.81], [-2.46, 9.85, 9.81], [-4.92, 9.84, 12.25], [-2.46, 12.3, 12.25], [-4.92, 12.3, 14.71], [-2.46, 9.84, 14.71], [-4.83, 9.93, 17.1], [-2.36, 12.33, 17.12], [-4.53, 12.44, 19.74], [-1.87, 11.17, 20.2], [4.91, 9.84, 7.55], [-7.39, 7.38, 7.32], [-0.0, 2.46, 9.81], [-7.38, 4.93, 9.81], [0.0, 0.0, 12.25], [-7.38, 7.38, 12.25], [0.0, 2.46, 14.71], [-7.38, 4.92, 14.71], [4.79, 9.69, 17.02], [-7.39, 7.43, 17.11], [0.58, 3.72, 20.13], [-8.72, 5.69, 19.71], [-0.01, 4.92, 7.55], [2.45, 7.38, 7.32], [-0.0, 7.38, 9.81], [2.46, 4.93, 9.81], [0.0, 4.92, 12.25], [2.46, 7.38, 12.25], [-0.0, 7.38, 14.71], [2.46, 4.92, 14.71], [-0.01, 4.94, 17.13], [2.36, 7.34, 17.26], [-1.63, 8.22, 19.73], [-6.74, 10.2, 19.66], [-0.01, 9.84, 7.55], [-2.47, 2.46, 7.32], [-4.92, 2.46, 9.81], [2.46, 9.85, 9.81], [0.0, 9.84, 12.25], [-2.46, 2.46, 12.25], [-4.92, 2.46, 14.71], [2.46, 9.84, 14.71], [0.12, 9.89, 17.46], [-2.34, 2.45, 17.12], [-4.27, 2.92, 19.63], [2.35, 9.1, 20.16], [-0.04, 5.48, 32.97], [1.32, 8.18, 33.0], [-3.04, 5.61, 32.24], [-0.58, 7.47, 31.4], [1.9, 6.23, 31.4], [-0.58, 4.38, 30.42], [-1.2, 9.3, 29.56], [-2.42, 6.85, 29.57], [0.65, 6.84, 28.63], [0.65, 3.77, 27.69], [-1.81, 5.0, 27.69], [-1.81, 8.08, 26.77], [0.03, 5.62, 25.81], [1.27, 8.06, 25.84], [-3.05, 5.62, 24.93], [-0.58, 7.44, 23.99], [1.88, 6.22, 23.98], [-0.61, 4.4, 23.06], [-1.12, 9.34, 22.38], [-2.53, 6.8, 22.18], [0.65, 6.8, 21.33], [2.42, 10.4, 32.97], [-1.14, 3.26, 33.0], [-0.58, 10.53, 32.24], [-3.04, 2.55, 31.4], [-0.56, 1.31, 31.4], [1.88, 9.3, 30.42], [-3.66, 4.38, 29.56], [0.04, 11.77, 29.57], [-1.81, 1.92, 28.63], [3.11, 8.69, 27.69], [0.65, 9.92, 27.69], [-4.27, 3.15, 26.77], [2.51, 10.54, 25.84], [-1.2, 3.16, 25.81], [-0.59, 10.54, 24.98], [-3.02, 2.54, 23.99], [-0.57, 1.31, 23.99], [1.88, 9.31, 23.15], [-3.63, 4.48, 22.16], [0.12, 11.7, 22.32], [-1.74, 1.92, 21.34], [-4.96, 7.94, 32.97], [-3.6, 10.64, 33.0], [-7.96, 8.07, 32.24], [-5.5, 9.93, 31.4], [-3.03, 8.69, 31.4], [-5.5, 6.84, 30.42], [-6.12, 11.76, 29.56], [-7.35, 9.31, 29.57], [-4.27, 9.3, 28.63], [-4.27, 6.23, 27.69], [-6.73, 7.46, 27.69], [-6.73, 10.54, 26.77], [-4.88, 8.08, 25.85], [-3.67, 10.54, 25.82], [-7.97, 8.08, 24.98], [-5.5, 9.93, 24.01], [-3.04, 8.7, 24.0], [-5.51, 6.85, 23.16], [-6.17, 11.89, 22.17], [-7.37, 9.26, 22.34], [-4.27, 9.36, 21.41], [-2.5, 12.86, 32.97], [-6.06, 5.72, 33.0], [-5.5, 13.0, 32.24], [-7.96, 5.01, 31.4], [-5.49, 3.77, 31.4], [-3.04, 11.76, 30.42], [-8.58, 6.84, 29.56], [-4.88, 14.23, 29.57], [-6.73, 4.38, 28.63], [-1.81, 11.15, 27.69], [-4.27, 12.38, 27.69], [-9.19, 5.62, 26.77], [-2.44, 13.0, 25.82], [-6.12, 5.6, 25.85], [-5.51, 13.0, 24.93], [-7.95, 4.98, 24.0], [-5.49, 3.75, 24.01], [-3.07, 11.79, 23.08], [-8.48, 6.85, 22.33], [-4.97, 14.17, 22.18], [-6.64, 4.32, 21.41]], "relaxed_positions_A": [[-4.93, 4.92, 7.55], [-2.47, 7.38, 7.32], [-4.92, 7.38, 9.81], [-2.46, 4.93, 9.81], [-4.92, 4.92, 12.25], [-2.46, 7.38, 12.25], [-4.92, 7.38, 14.71], [-2.46, 4.92, 14.71], [-4.94, 4.97, 17.15], [-2.49, 7.38, 16.98], [-5.27, 6.74, 20.23], [-2.1, 5.1, 19.86], [-4.93, 9.84, 7.55], [-2.47, 12.3, 7.32], [-4.92, 12.31, 9.81], [-2.46, 9.85, 9.81], [-4.92, 9.84, 12.25], [-2.46, 12.3, 12.25], [-4.92, 12.3, 14.71], [-2.46, 9.84, 14.71], [-4.87, 9.85, 17.09], [-2.41, 12.33, 17.16], [-4.6, 12.46, 19.83], [-1.96, 11.16, 20.32], [4.91, 9.84, 7.55], [-7.39, 7.38, 7.32], [-0.0, 2.46, 9.81], [-7.38, 4.93, 9.81], [0.0, 0.0, 12.25], [-7.38, 7.38, 12.25], [0.0, 2.46, 14.71], [-7.38, 4.92, 14.71], [4.88, 9.77, 16.97], [-7.38, 7.4, 17.13], [0.53, 3.77, 20.32], [-8.9, 5.68, 19.86], [-0.01, 4.92, 7.55], [2.45, 7.38, 7.32], [-0.0, 7.38, 9.81], [2.46, 4.93, 9.81], [0.0, 4.92, 12.25], [2.46, 7.38, 12.25], [0.0, 7.38, 14.71], [2.46, 4.92, 14.71], [0.0, 4.93, 17.13], [2.41, 7.4, 17.29], [-1.52, 8.17, 19.82], [-6.73, 10.21, 19.74], [-0.01, 9.84, 7.55], [-2.47, 2.46, 7.32], [-4.92, 2.46, 9.81], [2.46, 9.85, 9.81], [0.0, 9.84, 12.25], [-2.46, 2.46, 12.25], [-4.92, 2.46, 14.71], [2.46, 9.84, 14.71], [0.08, 9.89, 17.27], [-2.38, 2.48, 17.14], [-4.31, 2.92, 19.76], [2.14, 9.19, 20.29], [-0.04, 5.46, 33.06], [1.32, 8.16, 33.09], [-3.04, 5.59, 32.33], [-0.58, 7.45, 31.49], [1.9, 6.21, 31.49], [-0.58, 4.36, 30.51], [-1.2, 9.28, 29.65], [-2.42, 6.83, 29.66], [0.65, 6.82, 28.72], [0.65, 3.75, 27.78], [-1.81, 4.98, 27.78], [-1.81, 8.06, 26.86], [0.04, 5.6, 25.95], [1.26, 8.04, 25.97], [-3.04, 5.6, 25.03], [-0.58, 7.42, 24.09], [1.88, 6.2, 24.11], [-0.6, 4.38, 23.23], [-1.08, 9.33, 22.41], [-2.5, 6.78, 22.27], [0.7, 6.76, 21.49], [2.42, 10.38, 33.06], [-1.14, 3.24, 33.09], [-0.58, 10.52, 32.33], [-3.04, 2.53, 31.49], [-0.56, 1.29, 31.49], [1.88, 9.28, 30.51], [-3.66, 4.36, 29.65], [0.04, 11.75, 29.66], [-1.81, 1.9, 28.72], [3.11, 8.67, 27.78], [0.65, 9.9, 27.78], [-4.27, 3.14, 26.86], [2.51, 10.53, 25.97], [-1.19, 3.13, 25.95], [-0.58, 10.51, 25.06], [-3.02, 2.52, 24.09], [-0.56, 1.29, 24.09], [1.89, 9.27, 23.31], [-3.62, 4.48, 22.29], [0.1, 11.65, 22.37], [-1.74, 1.92, 21.48], [-4.96, 7.92, 33.06], [-3.6, 10.62, 33.09], [-7.96, 8.05, 32.33], [-5.5, 9.91, 31.49], [-3.02, 8.67, 31.49], [-5.5, 6.82, 30.51], [-6.12, 11.74, 29.65], [-7.34, 9.29, 29.66], [-4.27, 9.28, 28.72], [-4.27, 6.21, 27.78], [-6.73, 7.44, 27.78], [-6.73, 10.52, 26.86], [-4.87, 8.06, 25.97], [-3.65, 10.51, 25.95], [-7.95, 8.06, 25.07], [-5.48, 9.91, 24.1], [-3.03, 8.68, 24.1], [-5.48, 6.83, 23.28], [-6.12, 11.84, 22.26], [-7.3, 9.21, 22.38], [-4.23, 9.32, 21.48], [-2.5, 12.84, 33.06], [-6.06, 5.7, 33.09], [-5.5, 12.98, 32.33], [-7.96, 4.99, 31.49], [-5.48, 3.75, 31.49], [-3.04, 11.74, 30.51], [-8.58, 6.82, 29.65], [-4.88, 14.21, 29.66], [-6.73, 4.36, 28.72], [-1.81, 11.13, 27.78], [-4.27, 12.36, 27.78], [-9.19, 5.6, 26.86], [-2.42, 12.98, 25.96], [-6.11, 5.58, 25.97], [-5.5, 12.98, 25.04], [-7.95, 4.96, 24.09], [-5.48, 3.73, 24.1], [-3.06, 11.76, 23.23], [-8.43, 6.86, 22.39], [-4.96, 14.1, 22.33], [-6.67, 4.31, 21.52]], "largest_force_eV_per_A": 0.059}, "notes_on_the_results": {"warnings": ["The joined cell has rearranged, moving an atom of Pb in LaPb₃ by 1.7 Å, and another search could end elsewhere."]}, "run_times": ["structure search with the learned potential PET-MAD and D3 (144 atoms): 426 s on 16 vCPUs (AMD EPYC).", "r²SCAN+rVV10 relaxation of a slab in our DFT code, 7 runs (60 to 144 atoms): 66 to 2,554 s each on 16 vCPUs (AMD EPYC, Intel Xeon).", "r²SCAN+rVV10 single point of a slab in our DFT code, 3 runs (144 atoms): 260 to 438 s each on 60 vCPUs (AMD EPYC, Intel Xeon).", "r²SCAN+rVV10 single point of a slab in our DFT code, 4 runs (60 to 84 atoms): 45 to 156 s each on 16 vCPUs (AMD EPYC)."]}